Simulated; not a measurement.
{"material": "amorphous Hf₅₃Si₄₇ oxide", "nominal_atomic_percent": {"Hf": 17.67, "O": 66.67, "Si": 15.67}, "how_its_cells_were_made": "The learned potential PET-MAD-S 1.6 cooled 6 melts of about 102 atoms (starting temperature 4100 to 4500 K) at 91 to 99 K/ps, with its pressure corrected to DFT's, to 45% of their starting temperature, and then to 300 K in a few ps. VASP, in r²SCAN+rVV10 without spin, then relaxed each glass's atoms and volume at 0 K. Springs kept the hot anions from pairing. So fast a quench leaves more disorder than a real glass has, and the composition may really crystallise or unmix.", "cell": "Number 6 of 6. One cell's values scatter about the glass's.", "atoms_in_the_cell": {"Hf": 18, "O": 68, "Si": 16}, "structure": {"method": "A learned potential's quench, last relaxed in r²SCAN+rVV10 by our DFT code.", "cubic_cell_side_angstrom": 10.932, "positions_angstrom": {"Hf": [[9.91, 7.81, 6.35], [1.62, 9.79, 0.3], [6.19, 9.55, 6.57], [1.94, 10.86, 3.23], [1.19, 2.56, 8.04], [4.31, 0.96, 7.63], [3.02, 5.35, 3.37], [9.76, 8.73, 2.65], [3.57, 4.9, 9.75], [6.92, 6.46, 7.16], [9.49, 7.1, 10.47], [4.0, 8.19, 8.72], [4.26, 8.15, 1.13], [2.45, 5.9, 6.69], [6.32, 4.25, 1.76], [10.8, 4.75, 5.11], [6.07, 7.87, 3.79], [9.99, 1.83, 5.57]], "O": [[2.92, 9.35, 2.04], [0.56, 0.44, 4.77], [0.25, 2.91, 9.7], [10.13, 8.49, 4.54], [6.04, 8.98, 1.78], [5.0, 1.24, 9.92], [8.2, 10.26, 2.4], [7.91, 5.51, 1.23], [3.26, 9.01, 10.39], [2.88, 6.49, 8.69], [7.38, 4.98, 3.56], [7.7, 6.54, 9.4], [3.31, 6.45, 0.31], [0.82, 7.65, 10.92], [8.72, 5.9, 5.99], [10.71, 3.51, 1.31], [4.69, 4.46, 2.7], [7.03, 9.63, 4.61], [4.59, 7.03, 2.76], [5.61, 5.14, 0.07], [0.25, 0.94, 7.13], [0.25, 9.51, 6.98], [8.0, 8.29, 6.84], [1.47, 5.0, 10.79], [6.74, 0.07, 7.81], [8.77, 0.69, 4.48], [0.4, 6.36, 6.45], [9.96, 5.22, 10.25], [10.04, 8.15, 8.72], [8.91, 3.52, 5.1], [6.28, 0.94, 3.43], [1.87, 4.74, 5.0], [6.7, 4.42, 6.21], [6.83, 10.85, 0.17], [4.67, 8.89, 5.06], [6.48, 2.47, 0.89], [4.95, 2.86, 7.44], [5.06, 2.85, 4.81], [0.06, 3.43, 6.64], [9.88, 6.99, 1.62], [9.84, 5.56, 3.57], [4.43, 9.94, 7.87], [2.1, 3.82, 2.51], [3.62, 0.86, 3.67], [8.64, 1.76, 7.06], [6.3, 6.79, 5.33], [7.98, 7.48, 3.09], [5.24, 0.47, 5.8], [3.5, 3.19, 10.77], [5.67, 7.9, 7.62], [2.91, 8.02, 6.93], [1.06, 1.37, 2.26], [5.47, 5.58, 8.63], [2.78, 7.01, 4.75], [2.45, 4.17, 8.08], [0.05, 3.0, 3.97], [0.63, 10.22, 9.59], [2.73, 0.56, 0.43], [7.62, 1.79, 9.51], [2.75, 1.48, 8.95], [0.38, 9.75, 1.99], [8.47, 8.73, 0.44], [5.46, 7.66, 10.31], [4.21, 5.07, 6.05], [2.59, 0.72, 6.59], [1.71, 6.46, 2.26], [2.1, 9.65, 5.09], [9.17, 10.64, 8.65]], "Si": [[4.98, 1.27, 4.4], [1.69, 6.44, 0.67], [8.7, 6.06, 2.55], [7.54, 0.01, 3.8], [6.5, 1.43, 10.62], [1.22, 10.81, 6.18], [3.44, 1.63, 10.42], [3.15, 8.44, 5.38], [0.78, 2.93, 2.51], [8.09, 0.87, 8.23], [6.2, 6.23, 9.96], [0.06, 4.1, 10.76], [5.15, 3.78, 6.15], [10.48, 9.74, 8.53], [7.89, 4.72, 5.09], [7.34, 9.67, 1.08]]}}, "density": {"method": "The volume that VASP's r²SCAN+rVV10 gave after the learned potential's quench.", "known_error": "It was 4% from the measured density (root mean square) in 45 oxide glasses and dense films.", "g_per_cm3": 6.04}, "thermal_conductivity": {"method": "Calculated by the harmonic theory of Allen and Feldman, in r²SCAN+rVV10 without spin, by our plane-wave PAW DFT code. That relaxed the cell's atoms again at its volume, to 0.003 eV/Å, and found its force constants by perturbation theory, at 500 eV and Γ. They were interpolated to 4×4×4 wavevectors, with the long-ranged forces of the Born charges. A mode's diffusivity sums its couplings to the others by the heat flux, and we gave that sum's delta function a Gaussian's standard deviation of 1.2 meV, which is four spacings of the lower half of the modes. The modes have Bose–Einstein statistics, and the structure is frozen at every temperature. Anharmonicity, the long free paths of sound waves, any electrons' heat and a film's interfaces are left out.", "known_error": "It usually reads low, and it failed its check on films. For about 55 bulk oxide glasses at room temperature, it gave a median 0.8 of the measured value, and 0.65 to 1.1 for eight in ten. About a quarter of those were measured as diffusivities, which we multiplied by our own heat capacities. For 19 oxide and nitride films the median was 0.8 too, but that range was 0.5 to 1.6, and it predicted the changes between one laboratory's films no better than assuming none. In–Zn and In–Ga–Zn oxides read 0.45 to 0.75, and no oxide of Hf or Zr could be checked. Other temperatures are nearly unchecked, and the cold values can be much lower still, as Si₃N₄'s was at 100 K.", "at_300_k_w_per_m_k": 0.672, "along_x_y_and_z_at_300_k_w_per_m_k": [0.703, 0.653, 0.66], "by_temperature_w_per_m_k": {"100 K": 0.343, "150 K": 0.468, "200 K": 0.558, "250 K": 0.623, "300 K": 0.672, "400 K": 0.738, "500 K": 0.779, "600 K": 0.805}}, "dielectric_response": {"method": "Perturbation theory in r²SCAN+rVV10 by our DFT code, on a shifted 2×2×2 mesh, with the ions' part from the harmonic modes at Γ. One soft mode can dominate that part in a cell.", "known_error": "These weren't themselves checked against measurements. In 356 oxide cells both constants were a median 2% above those of a method in VASP, whose static constant erred by about 25% against measured oxides. That one was 1.6 to 1.8 times too high for five of nine films with much La or Zr, and only 0.4 to 0.6 of the four highest measured constants, those of Nb₂O₅, SrTa₂O₆, LaLuO₃ and a bismuth borate.", "electronic_dielectric_constant": 3.32, "static_dielectric_constant": 13.9, "mean_born_charges_e": {"Hf": 4.82, "O": -2.11, "Si": 3.53}}, "run_times": ["r²SCAN+rVV10 relaxation, perturbation theory with a field and Allen–Feldman sums in our DFT code (102 atoms): 639 s on 16 vCPUs (AMD EPYC)."]}